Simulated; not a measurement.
{"formula": "Ti2Pd2Sn", "space_group": "Cmcm", "property": "Bader charges", "method": {"name": "r²SCAN, with Bader's analysis of the density", "program": "our DFT code", "known_error": "In our tests on over 100 crystals, our DFT code's and VASP's mean charges of an element differed by 0.01 e in the median, and by about 0.3 e at most, in perchlorates, where our DFT code's match a calculation with all the electrons."}, "notes": ["Sites are numbered by element in the order of the structure's list, and are given only where an element's atoms differ by 0.05 e or more.", "A Bader charge is not an oxidation state: in a salt it's usually smaller, and in an alloy it also counts how the atoms share the space.", "Our own script averages the atoms' charges, and gives any maximum of the density on a bond between two like atoms of a non-metal or metalloid to those atoms.", "Electrons between the atoms, as in an electride, count as an atom's unless the density has a maximum there.", "The values leave out spin–orbit coupling.", "The remaining notes are on the crystal's structure and ground state.", "r²SCAN can give a metal moments that are too large, or that the real one lacks, and can choose the wrong order."], "values": {"mean_charges_e": {"Ti": 1.2, "Pd": -1.06, "Sn": -0.27}, "charges_of_unlike_sites_e": {"Ti1": 1.29, "Ti2": 1.1, "Pd1": -0.99, "Pd2": -1.14}, "mean_basin_volumes_Å3": {"Ti": 11.4, "Pd": 19.9, "Sn": 20.7}}, "structure": {"cell": {"a": 3.931, "b": 20.402, "c": 4.146}, "sites": [["Ti", "4c", 0, 0.0454, 0.25], ["Ti", "4c", 0, 0.2501, 0.25], ["Pd", "4c", 0, 0.4545, 0.25], ["Pd", "4c", 0, 0.6492, 0.25], ["Sn", "4c", 0, 0.8547, 0.25]], "relaxed_in": "r²SCAN", "starting_structure": "a calculated one from the Alexandria database"}, "ground_state": {"method": "r²SCAN", "program": "our DFT code", "energy_above_hull_meV_per_atom": 58, "magnetic_order": "ferromagnetic"}, "run_times": {"this_property": ["Our DFT code, r²SCAN single point with Bader charges (10 atoms, 560 k-points, spin-polarised): 45 s on 16 vCPUs (Intel Xeon)."]}}